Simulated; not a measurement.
{"conductor": "TaAs (TaAs type)", "space_group": "I4_1md (109)", "shape": "a free-standing (001) film whose faces are the two unlike sides of one cut, with the upper ending in Ta", "atoms_in_the_bare_cut's_repeat": "Ta4As4", "cover_on_the_upper_face": "N", "nominal_thickness_nm_at_r²SCAN's_lattice": 1.17, "series": ["The (001) films of TaAs (TaAs type) whose faces are the two unlike sides of one cut, with the upper ending in Ta, with N on the upper face", "Covers on the 1.17 nm (001) film of TaAs (TaAs type) whose faces are the two unlike sides of one cut, with the upper ending in Ta"], "about": "The ballistic conductance counts the channels that are open along the current, with the atoms at rest. It's the most that this perfect periodic structure could pass, with ideal contacts, and isn't a resistivity: a real line conducts far less once it's longer than a mean free path, and roughness can scatter its surface's states most.", "method": "Plane-wave PAW DFT in VASP, in r²SCAN, PBEsol, RPBE and PBEsol+SOC, at 450 eV, with the datasets N, As and Ta_pv, about 13 Å of vacuum and no dipole correction. The structure is r²SCAN's, and in PBEsol and RPBE it's scaled evenly to that method's own bulk volume, without being relaxed again. PBEsol+SOC adds spin–orbit coupling to PBEsol's converged potential, without further self-consistency. The self-consistent run, which gives the work function, has a Gaussian smearing of 0.06 eV, and k-points that span 60 Å or more. In its fixed potential we took the bands and their slopes at 904 k-points in r²SCAN, on a mesh that is 2 times as fine near the Fermi level. Our own script then continued each level linearly across its cell of that mesh, found the chemical potential at 300 K, and averaged the number of open channels over the electrons' energies. The bulk's values are calculated likewise, along the same direction, with our tests' finer mesh and shorter step, which may still leave them a few per cent too high. The nominal thickness is that of a layer that holds the conductor's atoms at the bulk's mean volume for an atom. The adsorption energy is over the bare film and half of a molecule of N2, at 0 K and with no zero-point energy, so a negative one binds. 1 fΩ m² is 10⁻¹⁵ Ω m², and one quantum is 77.5 µS.", "structure_found_by": "It's a flat cut through the crystal. It keeps r²SCAN's bulk lattice along its plane, in the shortest repeat. PBEsol relaxed all its atoms, both as cut and from a shaken start with no symmetry. The shaken one ended no lower, to within 5 meV, so r²SCAN then relaxed the other. Longer repeats and other packings weren't searched, so it needn't be the lowest form, and a real film might reconstruct or break up. One N atom in each repeat was then set on the upper face at 6 places in turn, and the whole film was shaken and relaxed in PBEsol. Those ended up to 0.43 eV apart, and r²SCAN relaxed the lowest, in any symmetry that it nearly had and that cost it no energy. Other coverages, other orders and starts beneath the face weren't tried. The cover has one atom in each repeat of the bare film, or 8.4 per nm². It's perfectly ordered, so it changes the bands but scatters nothing. Its atoms lie 3.4 Å apart, in rows that are 3.4 Å apart and run at 0° to [010] and 90° to [100]. r²SCAN's relaxation has 0.1 eV of smearing, and k-points that span 40 Å or more. With those it also tried a start with parallel moments and one with mixed signs. No moment of 0.1 μB stayed that lowers the cell by 3 meV, so the final runs start with no spin. The bare film, with which it's compared, is magnetic.", "tests": "Our sums gave free electrons' exact conductance within 1% in one, two and three dimensions, but they can miscount at a node or a small gap, usually upwards, unless the mesh there is very fine. Several metals' bulk conductances are within about 1% of those that a second code, our DFT code, gave by another method, and CoSi's and CuAl2's within 3%. A finer mesh moved most tested bulks' by at most about 1%. In seven films, of Cu, Ru, Mo, NiAl, MoP, CoSi and NbAs, a cutoff of 600 eV, 5 Å more vacuum, denser k-points or a finer mesh for the bands moved r²SCAN's conductance by at most 1.1%, its excess energy by 0.4% and its work function by 0.03 eV (0.7%). ", "lab_check": "The conductance hasn't been checked against measurements. The work functions missed our check, on 24 clean faces of ten elements, in films of 1.5 nm or more, against Derry, Kern and Worth's recommended values (as arXiv:1902.07811 quotes them). On average r²SCAN's were 0.28 eV (5.9%) off, PBEsol's 0.20 eV (4.2%) and RPBE's 0.41 eV (8.7%), mostly too low, where our mark was 5%. Their changes between faces were 38 to 43% off, against a mark of 35%, though about 89% had the right sign.", "doubts": ["Some of these results are doubtful; see the notes after them."], "results": {"r²SCAN": {"ballistic_conductance_along": {"[010]": {"in_quanta_of_2e2_over_h_per_nm_of_width": 4.97, "per_area_of_the_cross_section_per_fOhm_m2": 0.328, "the_bulk's_per_fOhm_m2": 0.0381, "over_the_bulk's": 8.62, "over_the_bare_film's": 1.41, "quanta_with_the_chemical_potential_shifted_by_eV": {"-0.2": 6.62, "-0.1": 6.69, "+0.1": 3.48, "+0.2": 2.78}, "conductivity_over_the_bulk's_if_all_states_had_one_lifetime": 6.11}, "[100]": {"in_quanta_of_2e2_over_h_per_nm_of_width": 5.49, "per_area_of_the_cross_section_per_fOhm_m2": 0.363, "the_bulk's_per_fOhm_m2": 0.0381, "over_the_bulk's": 9.53, "over_the_bare_film's": 1.36, "quanta_with_the_chemical_potential_shifted_by_eV": {"-0.2": 6.7, "-0.1": 7.01, "+0.1": 4.07, "+0.2": 3.31}, "conductivity_over_the_bulk's_if_all_states_had_one_lifetime": 7.19}}, "density_of_states_at_the_chemical_potential_per_eV_and_atom_of_the_conductor": 0.381, "the_bulk's_density_of_states": 0.0314, "mean_of_the_two_faces'_work_functions_eV": 6.08, "adsorption_energy_eV_per_atom": -1.4}, "PBEsol": {"lengths_scaled_by": 0.994, "ballistic_conductance_along": {"[010]": {"in_quanta_of_2e2_over_h_per_nm_of_width": 5.15, "per_area_of_the_cross_section_per_fOhm_m2": 0.343, "the_bulk's_per_fOhm_m2": 0.0376, "over_the_bulk's": 9.11, "over_the_bare_film's": 0.91, "quanta_with_the_chemical_potential_shifted_by_eV": {"-0.2": 6.87, "-0.1": 7.05, "+0.1": 3.69, "+0.2": 2.84}, "conductivity_over_the_bulk's_if_all_states_had_one_lifetime": 6.38}, "[100]": {"in_quanta_of_2e2_over_h_per_nm_of_width": 6.0, "per_area_of_the_cross_section_per_fOhm_m2": 0.399, "the_bulk's_per_fOhm_m2": 0.0376, "over_the_bulk's": 10.6, "over_the_bare_film's": 0.876, "quanta_with_the_chemical_potential_shifted_by_eV": {"-0.2": 7.04, "-0.1": 7.55, "+0.1": 4.11, "+0.2": 3.42}, "conductivity_over_the_bulk's_if_all_states_had_one_lifetime": 7.74}}, "density_of_states_at_the_chemical_potential_per_eV_and_atom_of_the_conductor": 0.439, "the_bulk's_density_of_states": 0.0321, "mean_of_the_two_faces'_work_functions_eV": 5.94, "adsorption_energy_eV_per_atom": -1.51}, "RPBE": {"lengths_scaled_by": 1.0099, "ballistic_conductance_along": {"[010]": {"in_quanta_of_2e2_over_h_per_nm_of_width": 4.94, "per_area_of_the_cross_section_per_fOhm_m2": 0.323, "the_bulk's_per_fOhm_m2": 0.0378, "over_the_bulk's": 8.56, "over_the_bare_film's": 1.22, "quanta_with_the_chemical_potential_shifted_by_eV": {"-0.2": 6.64, "-0.1": 6.95, "+0.1": 3.59, "+0.2": 2.72}, "conductivity_over_the_bulk's_if_all_states_had_one_lifetime": 5.95}, "[100]": {"in_quanta_of_2e2_over_h_per_nm_of_width": 5.54, "per_area_of_the_cross_section_per_fOhm_m2": 0.363, "the_bulk's_per_fOhm_m2": 0.0378, "over_the_bulk's": 9.61, "over_the_bare_film's": 1.08, "quanta_with_the_chemical_potential_shifted_by_eV": {"-0.2": 6.7, "-0.1": 7.0, "+0.1": 4.03, "+0.2": 3.33}, "conductivity_over_the_bulk's_if_all_states_had_one_lifetime": 7.12}}, "density_of_states_at_the_chemical_potential_per_eV_and_atom_of_the_conductor": 0.432, "the_bulk's_density_of_states": 0.0355, "mean_of_the_two_faces'_work_functions_eV": 5.77, "adsorption_energy_eV_per_atom": -1.1}, "PBEsol+SOC": {"lengths_scaled_by": 0.994, "ballistic_conductance_along": {"[010]": {"in_quanta_of_2e2_over_h_per_nm_of_width": 5.12, "per_area_of_the_cross_section_per_fOhm_m2": 0.34, "the_bulk's_per_fOhm_m2": 0.0291, "over_the_bulk's": 11.7, "quanta_with_the_chemical_potential_shifted_by_eV": {"-0.2": 6.42, "-0.1": 6.22, "+0.1": 3.54, "+0.2": 2.78}, "conductivity_over_the_bulk's_if_all_states_had_one_lifetime": 10.6}, "[100]": {"in_quanta_of_2e2_over_h_per_nm_of_width": 5.64, "per_area_of_the_cross_section_per_fOhm_m2": 0.375, "the_bulk's_per_fOhm_m2": 0.0291, "over_the_bulk's": 12.9, "quanta_with_the_chemical_potential_shifted_by_eV": {"-0.2": 7.14, "-0.1": 6.74, "+0.1": 4.1, "+0.2": 3.63}, "conductivity_over_the_bulk's_if_all_states_had_one_lifetime": 12.2}}, "density_of_states_at_the_chemical_potential_per_eV_and_atom_of_the_conductor": 0.469, "the_bulk's_density_of_states": 0.038}}, "agreement_on_the_conductance_per_area": {"[010]": {"range_across_methods_as_percent_of_their_mean": 6, "it_is": "above the bulk's in every method"}, "[100]": {"range_across_methods_as_percent_of_their_mean": 10, "it_is": "above the bulk's in every method"}}, "inside_the_film": {"about": "In r²SCAN. The shares of the conductance along [010] weigh each state by its projections on the atoms' spheres, which favour d orbitals.", "layers": 8, "spacings_of_the_top_layers_in_the_bulk_and_here_A": [[0.968, 1.237], [1.962, 1.902], [0.968, 0.987]], "the_cover": {"atoms_per_nm2": 8.4, "height_over_the_conductor's_highest_atom_A": 0.96, "bonds_within_1.25_times_its_shortest_A": {"Ta": [1.97, 1.97]}, "percent_of_the_conductance": 9.1}, "percent_of_the_conductance_by_layer_from_the_top": [["Ta", 13.7], ["As", 6.9], ["Ta", 19.7], ["As", 3.9], ["Ta", 17.2], ["As", 3.1], ["Ta", 13.7], ["As", 12.8]]}, "structure_in_r²SCAN": {"repeat_A": [[3.4446, 0.0, 0.0], [0.0, 3.4446, 0.0]], "currents'_directions": {"[010]": [1.0, 0.0, 0.0], "[100]": [0.0, -1.0, 0.0]}, "atoms_A": [["As", 0.016, 1.727, 7.372], ["Ta", 1.739, 0.005, 8.419], ["As", 0.016, 0.005, 10.381], ["Ta", 1.739, 1.727, 11.378], ["As", 1.739, 0.005, 13.334], ["Ta", 0.016, 1.727, 14.321], ["As", 1.739, 1.727, 16.224], ["Ta", 0.016, 0.005, 17.461], ["N", 0.016, 1.727, 18.417]]}, "notes_on_the_results": {"doubts": ["Of the bare film. A start with moments didn't settle or gave no result, so a lower magnetic state may be missed.", "Of the bare film. It has moments in r²SCAN, unlike the bulk in these runs. r²SCAN tends to overestimate a metal's moments, so they may be too large or spurious."]}, "run_times": ["r²SCAN relaxation of a bulk crystal, in VASP, 2 runs (4 atoms): 40 to 210 s each on 16 vCPUs (AMD EPYC, Intel Xeon).", "r²SCAN bands of a bulk crystal, in VASP (4 atoms): 4,502 s on 32 vCPUs (Intel Xeon).", "PBEsol relaxation of a bulk crystal, in VASP, 2 runs (4 atoms): 20 to 116 s each on 16 vCPUs (AMD EPYC).", "PBEsol bands of a bulk crystal, in VASP (4 atoms): 2,964 s on 32 vCPUs (AMD EPYC).", "RPBE relaxation of a bulk crystal, in VASP, 2 runs (4 atoms): 23 to 119 s each on 16 vCPUs (AMD EPYC).", "RPBE bands of a bulk crystal, in VASP (4 atoms): 3,345 s on 32 vCPUs (AMD EPYC).", "PBEsol bands with spin–orbit coupling of a bulk crystal, in VASP (4 atoms): 20,873 s on 32 vCPUs (Intel Xeon).", "PBEsol relaxation of a film, in VASP, 9 runs (8 to 9 atoms): 60 to 607 s each on 16 vCPUs (AMD EPYC, Intel Xeon).", "r²SCAN relaxation of a film, in VASP, 3 runs (8 to 9 atoms): 398 to 814 s each on 16 vCPUs (AMD EPYC, Intel Xeon).", "r²SCAN single point of a film, in VASP, 7 runs (8 to 9 atoms): 502 to 7,463 s each on 16 vCPUs (AMD EPYC, Intel Xeon).", "r²SCAN bands of a film, in VASP, 2 runs (8 to 9 atoms): 3,259 to 4,461 s each on 16 vCPUs (AMD EPYC).", "r²SCAN single point of a bulk crystal, in VASP (4 atoms): 140 s on 16 vCPUs (AMD EPYC).", "PBEsol bands of a film, in VASP, 2 runs (8 to 9 atoms): 954 to 1,413 s each on 16 vCPUs (AMD EPYC).", "PBEsol single point of a film, in VASP, 2 runs (8 atoms): 266 to 272 s each on 16 vCPUs (AMD EPYC, Intel Xeon).", "PBEsol single point of a bulk crystal, in VASP (4 atoms): 45 s on 16 vCPUs (Intel Xeon).", "RPBE bands of a film, in VASP, 2 runs (8 to 9 atoms): 1,024 to 1,034 s each on 16 vCPUs (AMD EPYC).", "RPBE single point of a film, in VASP, 2 runs (8 atoms): 179 to 280 s each on 16 vCPUs (AMD EPYC, Intel Xeon).", "RPBE single point of a bulk crystal, in VASP (4 atoms): 52 s on 16 vCPUs (AMD EPYC).", "PBEsol relaxation of a film, in VASP, which ended unfinished, 2 runs (9 atoms): 1,385 to 1,621 s each on 16 vCPUs (AMD EPYC, Intel Xeon).", "r²SCAN relaxation of a molecule, in VASP, 2 runs (2 atoms): 21 to 35 s each on 16 vCPUs (AMD EPYC).", "r²SCAN single point of a molecule, in VASP (2 atoms): 20 s on 16 vCPUs (AMD EPYC).", "PBEsol relaxation of a molecule, in VASP, 2 runs (2 atoms): 8 to 25 s each on 16 vCPUs (AMD EPYC, Intel Xeon).", "PBEsol single point of a molecule, in VASP (2 atoms): 11 s on 16 vCPUs (AMD EPYC).", "RPBE relaxation of a molecule, in VASP, 2 runs (2 atoms): 7 to 18 s each on 16 vCPUs (AMD EPYC, Intel Xeon).", "RPBE single point of a molecule, in VASP (2 atoms): 19 s on 16 vCPUs (AMD EPYC).", "PBEsol bands with spin–orbit coupling of a film, in VASP (9 atoms): 1,502 s on 16 vCPUs (AMD EPYC)."]}